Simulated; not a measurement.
{"formula": "C7H8AgN3O4", "space_group": "P-1", "property": "Bader charges", "method": {"name": "r²SCAN+rVV10, with Bader's analysis of the density", "program": "our DFT code", "known_error": "In our tests on over 100 crystals, our DFT code's and VASP's mean charges of an element differed by 0.01 e in the median, and by about 0.3 e at most, in perchlorates, where our DFT code's match a calculation with all the electrons."}, "notes": ["Sites are numbered by element in the order of the structure's list, and are given only where an element's atoms differ by 0.05 e or more.", "A Bader charge is not an oxidation state: in a salt it's usually smaller, and in an alloy it also counts how the atoms share the space.", "Our own script averages the atoms' charges, and gives any maximum of the density on a bond between two like atoms of a non-metal or metalloid to those atoms.", "The remaining notes are on the crystal's structure and ground state.", "r²SCAN+rVV10 puts Cu's and Ag's filled d levels too high, so such a compound's gap is typically 0.6 to 1.1 eV too narrow, and can close."], "structure": {"cell": {"a": 7.086, "b": 7.184, "c": 9.884, "alpha": 86.62, "beta": 79.41, "gamma": 61.25}, "sites": [["Ag", "1a", 0, 0, 0], ["Ag", "1c", 0, 0.5, 0], ["C", "2i", 0.2436, 0.285, 0.4445], ["C", "2i", 0.2732, 0.3683, 0.198], ["C", "2i", 0.3176, 0.2423, 0.5694], ["C", "2i", 0.3645, 0.3167, 0.3277], ["C", "2i", 0.3547, 0.7491, 0.5362], ["C", "2i", 0.4308, 0.695, 0.6635], ["C", "2i", 0.4783, 0.7776, 0.4218], ["O", "2i", 0.0169, 0.213, 0.6738], ["O", "2i", 0.1036, 0.3489, 0.1959], ["O", "2i", 0.2517, 0.1824, 0.7998], ["O", "2i", 0.3619, 0.4287, 0.0961], ["N", "2i", 0.1887, 0.211, 0.6872], ["N", "2i", 0.267, 0.8867, 0.105], ["N", "2i", 0.311, 0.656, 0.7708], ["H", "2i", 0.0885, 0.2953, 0.438], ["H", "2i", 0.17, 0.6584, 0.7611], ["H", "2i", 0.1973, 0.7633, 0.5295], ["H", "2i", 0.2322, 0.8016, 0.1817], ["H", "2i", 0.2689, 1.0121, 0.146], ["H", "2i", 0.3755, 0.605, 0.858], ["H", "2i", 0.4151, 0.7898, 0.047], ["H", "2i", 0.4222, 0.8144, 0.3244]], "relaxed_in": "r²SCAN+rVV10", "starting_structure": "a measured one from the Crystallography Open Database"}, "values": {"mean_charges_e": {"Ag": 0.61, "C": 0.37, "O": -0.9, "N": -0.74, "H": 0.32}, "charges_of_unlike_sites_e": {"Ag1": 0.54, "Ag2": 0.68, "C1": 0.01, "C2": 1.69, "C3": 0.3, "C4": 0.01, "C5": 0.0, "C6": 0.57, "C7": 0.0, "O1": -0.55, "O2": -1.25, "O3": -0.54, "O4": -1.26, "N1": 0.27, "N2": -1.15, "N3": -1.32, "H1": 0.11, "H2": 0.49, "H3": 0.07, "H4": 0.45, "H5": 0.43, "H6": 0.5, "H7": 0.46, "H8": 0.1}, "mean_basin_volumes_Å3": {"Ag": 22.2, "C": 8.7, "O": 15.2, "N": 12.4, "H": 4.1}}, "ground_state": {"method": "r²SCAN+rVV10", "program": "our DFT code", "energy_above_hull_meV_per_atom": 297, "magnetic_order": "none"}, "notes_on_the_results": {"notes": ["The remaining notes are on the crystal's structure and ground state.", "Its volume ends 5% smaller than in the measured structure from which it began. The calculation leaves out thermal and zero-point expansion."]}, "run_times": {"this_property": ["Our DFT code, r²SCAN+rVV10 single point with Bader charges (46 atoms, 100 k-points): 30 s on 16 vCPUs (Intel Xeon)."]}}